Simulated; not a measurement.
{"formula": "C6H6CoNO3P", "space_group": "P-1", "property": "orbital make-up of the electronic states", "method": {"name": "r²SCAN+rVV10, with Löwdin's projections of the states", "program": "our DFT code", "known_error": "In our tests on 61 crystals, our DFT code and VASP agreed within 0.05 eV on a centre and 1 point on a share nine times in ten, but another choice of orbitals often changes a share by 10 to 60% of itself, and typically moves a centre by 0.1 eV, or by 0.3 for an early metal's d and 0.7 for a metal's p."}, "notes": ["Our DFT code projects the states on free atoms' orbitals, made orthogonal by Löwdin's method, and our own script averages over energy, so counts and shares are approximate.", "A shell's centre is the mean energy of the middle 80% of its filled states, over all its element's atoms, and its marks are the means around their 10% and 90% points. Its count includes its share of the bonds, so a formally empty shell has one too.", "What a shell has below the lowest energy that is counted, as in the 2s bands of N, O and F, is left out, so its count can be short.", "Energies are from the valence-band top, and states are counted down to −12 eV. A shell may have gaps between its marks, so its centre is a mean and needn't be a level. Weight in a distant band can pull a mark far out, and the centre too.", "The shares of the highest filled and the lowest empty state are means over any states that are degenerate with them. Those within 0.3 eV can differ, since a flatter band nearby can outweigh that state.", "The rest of the states lies in shells that aren't named, such as most elements' outer s, or in no orbital, as between the atoms. Most metals' empty p shells aren't projected on, so their neighbours' counts and shares take in part of that weight.", "The remaining notes are on the crystal's structure and ground state.", "Without a U, the gap in r²SCAN+rVV10 of a compound with moments on an open d shell can be several times too narrow.", "r²SCAN+rVV10 can choose the wrong magnetic order, or give one to a crystal that really has none."], "values": {"filled_shells": {"N 2p": {"electrons_per_atom": 3.2, "centre_eV": -5.39, "lower_mark_eV": -8.6, "upper_mark_eV": -2.3}, "H 1s": {"electrons_per_atom": 0.6, "centre_eV": -6.59, "lower_mark_eV": -9.7, "upper_mark_eV": -4.2}, "Co 3d": {"electrons_per_atom": 7.2, "centre_eV": -1.98, "lower_mark_eV": -5.2, "upper_mark_eV": -0.1}, "C 2p": {"electrons_per_atom": 2.7, "centre_eV": -5.83, "lower_mark_eV": -9.5, "upper_mark_eV": -2.5}, "P 3p": {"electrons_per_atom": 1.2, "centre_eV": -6.55, "lower_mark_eV": -8.3, "upper_mark_eV": -3.8}, "O 2p": {"electrons_per_atom": 5.1, "centre_eV": -4.4, "lower_mark_eV": -7.6, "upper_mark_eV": -1.9}}, "shares_within_0.3_eV_of_the_valence_band_top_percent": {"Co 3d": 86, "O 2p": 9, "C 2p": 2, "the rest": 1}, "shares_within_0.3_eV_of_the_conduction_band_bottom_percent": {"Co 3d": 53, "C 2p": 27, "N 2p": 7, "O 2p": 6, "P 3p": 1, "H 1s": 1, "the rest": 5}, "shares_of_the_highest_filled_state_percent": {"Co 3d": 81, "O 2p": 13, "C 2p": 4, "the rest": 1}, "shares_of_the_lowest_empty_state_percent": {"Co 3d": 52, "C 2p": 29, "N 2p": 7, "O 2p": 4, "P 3p": 2, "the rest": 5}}, "structure": {"cell": {"a": 5.015, "b": 8.492, "c": 8.586, "alpha": 75.67, "beta": 86.26, "gamma": 84.32}, "sites": [["N", "2i", 0.1079, 0.3551, 0.2767], ["H", "2i", 0.2056, 0.6949, 0.5545], ["H", "2i", 0.194, 0.0951, 0.9861], ["H", "2i", 0.2023, 0.712, 0.0118], ["H", "2i", 0.4048, 0.4255, 0.1051], ["H", "2i", 0.4315, 0.4133, 0.6301], ["H", "2i", 0.4844, 0.1605, 0.868], ["Co", "2i", 0.2848, 0.1287, 0.3442], ["C", "2i", 0.1217, 0.6006, 0.6493], ["C", "2i", 0.1074, 0.6268, 0.1105], ["C", "2i", 0.1339, 0.3269, 0.8161], ["C", "2i", 0.2197, 0.468, 0.1599], ["C", "2i", 0.2463, 0.4446, 0.692], ["C", "2i", 0.2668, 0.1584, 0.8664], ["P", "2i", 0.2188, 0.037, 0.725], ["O", "2i", 0.0823, 0.9743, 0.2799], ["O", "2i", 0.3438, 0.1283, 0.5647], ["O", "2i", 0.3759, 0.8701, 0.7839]], "relaxed_in": "r²SCAN+rVV10", "starting_structure": "a measured one from the Crystallography Open Database"}, "ground_state": {"method": "r²SCAN+rVV10", "program": "our DFT code", "energy_above_hull_meV_per_atom": 157, "magnetic_order": "antiferromagnetic"}, "run_times": {"this_property": ["Our DFT code, r²SCAN+rVV10 single point with density of states (36 atoms, 45 k-points, 539-point k-mesh for the density of states, spin-polarised): 4.6 min on 16 vCPUs (AMD EPYC)."]}}